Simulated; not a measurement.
{"formula": "Rb3BiCd2O6", "space_group": "C2/m", "property": "refractive index and optical absorption", "method": {"name": "r²SCAN by independent particles, moved to HSE06's gap, without excitons, local fields, phonons or spin–orbit coupling", "program": "dft", "known_error": "In our tests on 54 crystals with direct gaps over 1.2 eV, it missed the refractive index measured below the gap by 3% on average, while Abbe numbers were about a quarter too high, and absorption near the edge was often only half the measured."}, "notes": ["If p, d or f levels of Bi form a band edge, spin–orbit coupling mixes them, which can brighten a weak or forbidden transition, though not one that parity forbids, and can shrink the spread between polarisations.", "The onsets share the error of HSE06's gap. In our tests on 31 oxides and halides of Zn, Cd, Ga, In, Ge, Sn or Sb, HSE06's gap was nearly always narrower than the measured one, by 0.55 eV on average.", "The remaining notes are on the crystal's structure and ground state.", "The gap of an oxide of Zn, Cd, In or tetravalent Sn in r²SCAN is often half the real one."], "structure": {"cell": {"a": 5.947, "b": 10.321, "c": 6.687, "beta": 107.04}, "sites": [["Rb", "2a", 0, 0, 0], ["Rb", "4g", 0, 0.3252, 0], ["Bi", "2d", 0, 0.5, 0.5], ["Cd", "4h", 0, 0.1661, 0.5], ["O", "4i", 0.2581, 0, 0.6851], ["O", "8j", 0.2135, 0.3478, 0.6797]], "relaxed_in": "r²SCAN", "starting_structure": "a calculated one from the Alexandria database"}, "values": {"refractive_index_at_long_wavelengths": 1.98, "electronic_permittivity": 3.91, "refractive_index_at_589_nm": 2.05, "refractive_index_at_589_nm_by_polarisation": {"perpendicular to the ab plane": 2.0, "along a": 2.08, "along b": 2.08}, "birefringence_at_long_wavelengths": 0.075, "birefringence_at_589_nm": 0.083, "abbe_number": null, "onset_of_direct_absorption_at_1_per_μm_eV": 3.09, "onset_above_band_gap_eV": 0.6, "onset_of_direct_absorption_at_10_per_μm_eV": 3.62, "direct_absorption_at_589_nm_per_μm": 0, "efficiency_of_an_ideal_solar_cell_0.5_μm_thick_by_direct_absorption_percent": 4.5}, "ground_state": {"method": "r²SCAN", "program": "dft", "energy_above_hull_meV_per_atom": 0, "magnetic_order": "none"}, "notes_on_the_results": {"notes": ["Every transition is moved up by 0.91 eV, which makes the least direct gap 2.64 eV, as in HSE06. The band gap in HSE06 is 2.49 eV, and without phonons nothing is absorbed between the two.", "The transition across r²SCAN's least direct gap, at Γ, is forbidden or nearly so: its Kane energy 2|p|²/m is under 0.01 eV. The first transition at that point whose mean Kane energy is 1 eV or more lies 0.51 eV higher.", "Direct absorption that is under 1 per μm, but can still matter in a thick piece, begins at the least direct gap of 2.64 eV.", "Some polarisation reaches 1 per μm at 2.95 eV, and at 3.14 eV all of them do, a spread of 0.20 eV. The first polarisation lies along b and the last at 35° from c, 90° apart.", "Up to 10 eV, the mean ε₂, smoothed by 0.1 eV, has peaks of 2.8 at 4.3 eV, 5.6 at 6.7 eV and 3.5 at 8.3 eV.", "The mean index rises by 0.0705 from 656 to 486 nm, for an Abbe number of 14.9, which doesn't count, since the crystal absorbs at or near those wavelengths.", "Sunlight (AM1.5G) offers 6.4 mA/cm² above the band gap of 2.49 eV, of which a film 500 nm thick on a mirror, with no reflection at its front, absorbs 2.3 by direct transitions. With only the radiative loss of a perfect absorber with that gap, a film's efficiency would be 4.5%."]}, "run_times": {"this_property": ["HSE06 single point with band energies (12 atoms, 48 k-points, bands at 4 k-points): 15 s on 16 vCPUs (AMD EPYC).", "r²SCAN single point with independent-particle optics (12 atoms, 100 k-points, 100 bands, k·p interpolation between the k-points): 77 s on 4 vCPUs (Intel Xeon).", "r²SCAN single point with independent-particle optics (12 atoms, 100 k-points, 1 k-point for the optics, 19 empty bands): 23 s on 4 vCPUs (Intel Xeon).", "Together these used 11 vCPU-minutes."]}}